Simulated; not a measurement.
{"formula": "RhSbTe", "space_group": "P2_13", "property": "phonon spectrum", "method": {"name": "harmonic phonons by finite displacements in r²SCAN", "program": "The DFT code for the forces and phonopy 4.13 for the interpolation, with our own scripts for the force constants and sums", "known_error": "In our tests of r²SCAN on insulators without moments, the highest optical frequency at Γ, without any longitudinal shift, was typically 1.3% from the measured one (91 crystals) and the entropy at 298 K 1.2% (62), with nine in ten within about 6 and 4%, but one soft polar mode was 30% too low."}, "notes": ["The force constants are from frozen waves at 4 distinct wavevectors, on a superlattice that is at least 12 Å across.", "The LO–TO splitting is from Born charges and ε∞ found by perturbation theory with r²SCAN.", "The optical frequencies at Γ are without the shift of the longitudinal modes.", "The sums over the modes are given whether or not the crystal survives to each temperature, and leave out anharmonicity and thermal expansion.", "An instability between the calculated wavevectors could be missed, as could a weak one to a uniform strain.", "The Debye temperature is that of a Debye spectrum with the same mean frequency, and can lie far from the usual one, which rests on the sound waves.", "The dispersion's lines are in the reciprocal axes of the conventional cell, and run from Γ up to the wave that doubles the primitive cell. A point with * is interpolated, which is least sure for the lowest branches, and can make a real mode imaginary. At ζ = 0 the longitudinal modes have their shift for that direction.", "The values leave out spin–orbit coupling."], "caution": "The crystal's structure or ground state is in some doubt; see the notes after the results.", "values": {"has_imaginary_modes": false, "highest_frequency_cm-1": 236, "optical_frequencies_at_gamma_cm-1": [93, 93, 93, 94, 112, 112, 140, 140, 144, 144, 144, 147, 147, 147, 171, 171, 171, 172, 176, 178, 178, 178, 194, 194, 194, 200, 200, 200, 207, 207, 217, 217, 217], "highest_longitudinal_frequency_at_gamma_cm-1": 236, "frequencies_at_zone_boundary_cm-1": {"X": [63, 63, 66, 66, 110, 110, 116, 116, 123, 123, 125, 125, 133, 133, 135, 135, 149, 149, 176, 176, 185, 185, 186, 186, 193, 193, 195, 195, 199, 199, 207, 207, 212, 212, 219, 219], "M": [87, 87, 88, 88, 103, 103, 104, 104, 116, 116, 117, 117, 142, 142, 143, 143, 153, 153, 155, 155, 188, 188, 188, 188, 200, 200, 200, 200, 207, 207, 207, 207, 208, 208, 216, 216], "R": [95, 95, 95, 95, 104, 104, 104, 104, 110, 110, 110, 110, 140, 140, 140, 140, 170, 170, 170, 170, 175, 175, 175, 175, 201, 201, 201, 201, 209, 209, 209, 209, 215, 215, 215, 215]}, "dispersion_cm-1": {"(ζ, 0, 0)": {"ζ = 0": [0, 0, 0, 93, 93, 94, 94, 112, 112, 140, 140, 144, 144, 145, 147, 147, 148, 171, 171, 172, 172, 176, 178, 178, 179, 193, 193, 194, 200, 200, 200, 207, 207, 217, 217, 236], "ζ = 1/4*": [34, 35, 64, 86, 89, 99, 105, 110, 117, 129, 131, 136, 137, 144, 144, 148, 149, 157, 173, 174, 177, 179, 183, 186, 187, 192, 194, 195, 199, 202, 203, 204, 209, 215, 216, 231], "ζ = 1/2": [63, 63, 66, 66, 110, 110, 116, 116, 123, 123, 125, 125, 133, 133, 135, 135, 149, 149, 176, 176, 185, 185, 186, 186, 193, 193, 195, 195, 199, 199, 207, 207, 212, 212, 219, 219]}, "(ζ, ζ, 0)": {"ζ = 0": [0, 0, 0, 93, 93, 94, 94, 112, 112, 140, 140, 144, 144, 145, 147, 147, 148, 171, 171, 172, 172, 176, 178, 178, 179, 193, 193, 194, 200, 200, 200, 207, 207, 217, 217, 236], "ζ = 1/4*": [49, 55, 82, 89, 93, 99, 106, 108, 119, 121, 126, 129, 134, 138, 143, 146, 151, 161, 163, 174, 180, 182, 186, 188, 192, 192, 196, 198, 201, 202, 204, 206, 208, 213, 215, 229], "ζ = 1/2": [87, 87, 88, 88, 103, 103, 104, 104, 116, 116, 117, 117, 142, 142, 143, 143, 153, 153, 155, 155, 188, 188, 188, 188, 200, 200, 200, 200, 207, 207, 207, 207, 208, 208, 216, 216]}, "(ζ, ζ, ζ)": {"ζ = 0": [0, 0, 0, 93, 93, 94, 94, 112, 112, 140, 140, 144, 144, 145, 147, 147, 148, 171, 171, 172, 172, 176, 178, 178, 179, 193, 193, 194, 200, 200, 200, 207, 207, 217, 217, 236], "ζ = 1/4*": [63, 63, 88, 93, 99, 101, 108, 113, 113, 119, 119, 121, 134, 138, 139, 147, 148, 165, 166, 168, 179, 184, 186, 187, 193, 197, 199, 200, 203, 204, 206, 206, 208, 211, 213, 226], "ζ = 1/2": [95, 95, 95, 95, 104, 104, 104, 104, 110, 110, 110, 110, 140, 140, 140, 140, 170, 170, 170, 170, 175, 175, 175, 175, 201, 201, 201, 201, 209, 209, 209, 209, 215, 215, 215, 215]}}, "density_of_states": {"bin_width_cm-1": 20, "percent_of_modes": [0, 0, 1, 4, 7, 15, 12, 10, 8, 18, 23, 2]}, "mean_frequency_cm-1": 156, "mean_frequency_by_element_cm-1": {"Rh": 177, "Sb": 147, "Te": 144}, "debye_temperature_of_the_mean_frequency_K": 299, "widest_gap_cm-1": 0, "zero_point_energy_meV_per_atom": 29.0, "vibrational_free_energy_meV_per_atom": {"50 K": 29, "100 K": 25, "200 K": 6, "298 K": -24, "600 K": -160, "1000 K": -400}, "vibrational_entropy_J_per_K_mol_atoms": {"50 K": 2.9, "100 K": 11.1, "200 K": 24.9, "298 K": 34.1, "600 K": 51.1, "1000 K": 63.7}, "isochoric_heat_capacity_J_per_K_mol_atoms": {"50 K": 7.0, "100 K": 16.6, "200 K": 22.3, "298 K": 23.7, "600 K": 24.6, "1000 K": 24.8}, "isochoric_specific_heat_at_298_K_J_per_g_K": 0.202, "mean_on_site_force_constant_N_per_m": {"Rh": 201, "Sb": 170, "Te": 168}, "rms_displacement_along_one_axis_at_298_K_Å": {"Rh": 0.061, "Sb": 0.066, "Te": 0.065}, "rms_displacement_along_one_axis_at_0_K_Å": {"Rh": 0.032, "Sb": 0.033, "Te": 0.032}}, "structure": {"cell": {"a": 6.448}, "sites": [["Rh", "4a", 0.0021, 0.0021, 0.0021], ["Sb", "4a", 0.6266, 0.6266, 0.6266], ["Te", "4a", 0.3738, 0.3738, 0.3738]], "relaxed_in": "r²SCAN", "starting_structure": "a calculated one from the Materials Project"}, "ground_state": {"method": "r²SCAN", "program": "dft", "energy_above_hull_meV_per_atom": 0, "magnetic_order": "none"}, "notes_on_the_results": {"notes": ["The zone's boundary is listed only where a wave doubles the cell. The softest mode there has 38% of its kinetic energy on Sb, 38% on Te and 24% on Rh, and moves the atoms mostly across the wavevector.", "The spectrum has no gap wider than 6 cm⁻¹.", "The remaining notes are on the crystal's structure and ground state.", "Without spin–orbit coupling, a narrow gap in r²SCAN of a compound of Sb, Te, Hg or Tl can be too wide as well as too narrow."]}, "run_times": {"this_property": ["r²SCAN single point (12 atoms, 256 k-points): 21 s on 4 vCPUs (AMD EPYC).", "r²SCAN single point, 27 runs: from 19 s (12 atoms, 256 k-points) to 75 s (24 atoms, 128 k-points) on 16 vCPUs (AMD EPYC), summing to 24 min.", "r²SCAN DFPT permittivity and Born charges with their ground state (12 atoms, 128 k-points, further k-points of its own for the field's response): 86 s on 4 vCPUs (Intel Xeon 6975P-C).", "phonopy, phonon spectrum and thermal properties from given force constants (12 atoms): 2 s on 4 vCPUs (AMD EPYC).", "phonopy, phonon density of states from given force constants (12 atoms): 2 s on 4 vCPUs (AMD EPYC).", "phonopy, phonon dispersion from given force constants (12 atoms): 2 s on 4 vCPUs (AMD EPYC).", "Together these used 6.5 vCPU-hours."]}}